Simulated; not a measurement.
{"formula": "IrGa3", "space_group": "Imm2", "property": "electric field gradients and quadrupole couplings", "method": {"name": "r²SCAN", "program": "dft", "known_error": "These runs use's own PAW data, which differ from the ground state's."}, "notes": ["The gradients are for atoms at rest. Vzz is the tensor's principal value of largest size. A coupling is the size of eQVzz/h, for the isotope's tabulated quadrupole moment Q (Stone, IAEA, INDC(NDS)-0833, 2021). A site's number counts its element's sites in the structure's order.", "Spin–orbit coupling is left out, which can move the gradients at and beside Ir. In our tests it moved some heavy elements' by next to nothing, and Bi's in Bi₂Se₃ by over half."], "caution": "Some of these results are doubtful; see the notes after them.", "values": {"sites": {"Ir": {"Vzz_1e21_V_per_m2": 17.5, "asymmetry": 0.51, "Vzz_axis": "along a", "isotope": "191Ir", "quadrupole_coupling_size_MHz": 345, "highest_NQR_line_MHz": 180}, "Ga1": {"Vzz_1e21_V_per_m2": -15.3, "asymmetry": 0.73, "isotope": "69Ga", "quadrupole_coupling_size_MHz": 63.1, "highest_NQR_line_MHz": 34.3}, "Ga2": {"Vzz_1e21_V_per_m2": -9.58, "asymmetry": 0.01, "isotope": "69Ga", "quadrupole_coupling_size_MHz": 39.6, "highest_NQR_line_MHz": 19.8}}}, "structure": {"cell": {"a": 3.036, "b": 7.087, "c": 5.971}, "sites": [["Ir", "2a", 0, 0, 0], ["Ga", "2b", 0, 0.5, 0.1613], ["Ga", "4d", 0, 0.3178, 0.7837]], "relaxed_in": "r²SCAN", "starting_structure": "a calculated one from the Alexandria database"}, "ground_state": {"method": "r²SCAN", "program": "dft", "energy_above_hull_meV_per_atom": 80, "magnetic_order": "none"}, "notes_on_the_results": {"notes": ["By Löwdin's projections in the DFT code, Ir's d orbitals hold 8.05 electrons, and dxy + dx²−y² − (dxz + dyz)/2 − dz² is +0.07, with z along the axis of Vzz. These counts move charge from anions to cations, so they compare only between sites with like neighbours, and to about 0.03 electron. A positive imbalance makes Vzz more positive, but uneven p orbitals, which aren't counted, often outweigh it.", "The gradient at Ir is less sure than the known error says.", "At Ga1 and Ga2, a coarser mesh of k-points may change the gradient by up to a quarter, or by 0.04 × 10²¹ V/m² where it is small.", "The remaining notes are on the crystal's structure and ground state.", "Another structure of this formula, one built by analogy with a form of IrIn₃, in space group Pnma, lies 73 meV per atom below the crystal.", "Another structure of this formula, one from the Materials Project in space group P4_2/mnm, lies 49 meV per atom below the crystal."]}, "run_times": {"this_property": ["r²SCAN single point with electric field gradients (4 atoms, 17,280 k-points): 2.8 min on 4 vCPUs (Intel Xeon).", "r²SCAN single point with electric field gradients on a coarser k-mesh as a check (4 atoms, 6,912 k-points): 52 s on 4 vCPUs (Intel Xeon).", "r²SCAN single point (4 atoms, 3,456 k-points): 94 s on 4 vCPUs (Intel Xeon).", "Together these used 21 vCPU-minutes."]}}